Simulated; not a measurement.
{"formula": "MgBeSn2P4", "space_group": "I-4", "property": "point defect", "of": {"defect": "Sn on Mg's site"}, "method": {"name": "r²SCAN supercell at one k-point, searched from several starting structures in PBEsol, corrected for its size, and set against HSE06's band edges", "program": "VASP 6.6.1, with our DFT code for the band edges and the permittivity, and pydefect 0.10.1 for the correction", "known_error": "This sort of defect wasn't checked systematically, but donors' levels deeper than 0.1 eV were 0.4 eV from measured ones on average, and anion vacancies' 0.6 eV; formation energies were 0.5 eV off for Schottky and Frenkel pairs, nearly all in halides, and a like calculation of neutral oxygen vacancies was 0.8 eV off."}, "notes": ["Charges from +2 to 0 were calculated, in a supercell of 48 atoms whose images lie 10.5 Å apart. There, at one mean-value k-point, away from Γ, VASP relaxed eight defect structures with PBEsol, and then, with r²SCAN, the best at each charge that the defect held. A relaxation stops, often at its first step in the second functional, once it is predicted to gain under 4 meV more in the first or 8 meV in the second, and that gain is counted. One that runs out of steps may have up to 50 meV left. The size correction (after Kumagai and Oba) uses a static permittivity of 11.4 to 11.7 by axis.", "The remaining notes are on the crystal's structure and ground state.", "The gap in r²SCAN is typically 20 to 30% too narrow, by our tests."], "caution": "Some of these results are doubtful; see the notes after them.", "values": {"host_band_gap_eV": 1.88, "stable_charges": [2, 1, 0], "further_charges_may_be_stable": true, "transition_levels": [{"charges": "+2/+1", "above_valence_band_eV": 1.48, "below_conduction_band_eV": 0.4}, {"charges": "+1/0", "above_valence_band_eV": 1.68, "below_conduction_band_eV": 0.2, "kind": "probably a shallow donor"}], "formation_energy_with_fermi_level_at_valence_band_top_eV": {"+2": -1.28, "+1": 0.2, "0": 1.88}, "formation_energy_with_fermi_level_in_mid_gap_eV": 0.59, "growth_for_these_energies": {"favours_the_defect": "most", "chemical_potentials_from_elements_at_0_K_eV": {"Sn": 0.0, "Mg": -1.32}, "in_equilibrium_with": ["the phases into which the crystal would decompose, in its place", "elemental Sn", "solid MgSnP₂ from the Materials Project", "solid MgP₄ from the Materials Project"]}, "opposite_growth": {"chemical_potentials_from_elements_at_0_K_eV": {"Sn": 0.0, "Mg": -1.23}, "in_equilibrium_with": ["the phases into which the crystal would decompose, in its place", "elemental Sn", "solid MgSnP₂ from the Materials Project", "solid Mg₃P₂ from the Materials Project"], "adds_to_formation_energy_eV": 0.1}, "unpaired_electrons": {"+2": 0, "+1": 1, "0": 0}}, "structure": {"cell": {"a": 5.613, "c": 11.34}, "sites": [["Mg", "2a", 0, 0, 0], ["Be", "2c", 0, 0.5, 0.25], ["Sn", "2b", 0, 0, 0.5], ["Sn", "2d", 0, 0.5, 0.75], ["P", "8g", 0.2251, 0.2739, 0.1346]], "relaxed_in": "r²SCAN", "starting_structure": "a calculated one from the Open Quantum Materials Database"}, "ground_state": {"method": "r²SCAN", "program": "our DFT code", "energy_above_hull_meV_per_atom": 30, "magnetic_order": "none"}, "notes_on_the_results": {"notes": ["Aligned by the mean electrostatic potential, HSE06's valence-band top lies 0.28 eV below r²SCAN's, and its conduction-band bottom 0.14 eV above r²SCAN's, whose gap is 1.46 eV with the supercell's settings. These values leave out spin–orbit coupling, which narrows the ground state's gap by 0.02 eV. Unless it is said below, a deep level stays put while those edges move, so its depth changes by that edge's shift.", "At a charge of +1 and 0 the electron has a wide orbital made of the band's own states, so that electron's energy is counted from the conduction-band bottom, and moves with it from r²SCAN to HSE06.", "At a charge of +2, it has 4 P at 2.52 Å, where Mg had 4 P at 2.51 Å. At a charge of +1, with one unpaired electron, it has 4 P at 2.54 Å, where Mg had 4 P at 2.51 Å. At a charge of 0, it has 4 P at 2.54 Å, where Mg had 4 P at 2.51 Å.", "These energies put the crystal 30 meV per atom above its competing phases of other formulas, which is within the functional's error, so it is taken as level with them, which narrows the chemical potentials' range or fixes them.", "The following capture's numbers are only for information, and aren't settled, since a carrier has a wide orbital, which so small a cell confines. At a charge of +1 the defect can capture a hole from the valence-band top, which frees 1.48 eV. The atoms then move, by 1.0 amu^½ Å in mass-weighted distance, and give 0.11 eV to phonons, so the emission peaks at 1.37 eV. Of that relaxation, 0.04 eV is the correction for the cell's size, mostly for the ions' polarisation beyond it. The motion and its forces are only those within the cell. They relax too little within the cell for the phonons' energy to be told from noise, but by a classical estimate the band is 0.18 eV wide at half its height at 300 K. As it came, that energy is 38 meV, for a Huang–Rhys factor of 3.0, which is only for information. The two states' parabolas cross 4.2 eV up, which is the classical barrier to capture without light. Any error in HSE06's gap passes into these energies.", "No run was made at a negative charge, since the search stops where PBEsol shows no level of the defect's own for more electrons, so such a state isn't ruled out.", "These further numbers aren't settled. At a charge of +1 the search for a trapped electron found one that is bound by 0.59 eV, but only 21% of it lies on its leading atom. The distortion that traps the electron costs 0.37 eV, so that its light would peak at 0.92 eV.", "With the Fermi level less than 0.64 eV above the valence-band top its energy is below zero, so it would form until it had pushed the Fermi level back.", "The level (+1/0) is probably shallow, since nearly all of its depth is the correction for the cell's size. The charge +1 is stable by only 0.10 eV, which is within this method's error, so it may not be stable at all. Only the nearest neighbours are listed, so longer bonds may be left out."]}, "run_times": {"this_property": ["Our DFT code, r²SCAN single point (8 atoms, 4×4×4 k-mesh): 4 s on 4 vCPUs (AMD EPYC).", "Our DFT code, HSE06 single point with band energies (8 atoms, 75 k-points, bands at 3 k-points): 85 s on 16 vCPUs (Intel Xeon).", "Our DFT code, r²SCAN single point with band energies (8 atoms, 5×5×5 k-mesh, bands at 4 k-points): 6 s on 4 vCPUs (Intel Xeon 6975P-C).", "Our DFT code, r²SCAN DFPT Γ-point phonons, permittivity and Born charges with their ground state (8 atoms, 75 k-points, further k-points of its own for the field's response): 62 s on 4 vCPUs (Intel Xeon Platinum 8488C).", "pydefect, finite-size charge corrections, 12 runs: 2 to 3 s each on 4 vCPUs, summing to 31 s.", "Its runs, timed or not, include those on the perfect crystal, and any on an element, but not those behind its hull of competing phases."]}}